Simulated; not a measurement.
{"material": "amorphous SiO₂/largely crystalline HfO₂ with an oxide layer of 75% La and 25% Ac", "family": "dipole layers between amorphous silica and largely crystalline hafnia", "design": {"dopant": "Ac", "codopant": "La", "share": 75}, "added_cations_1e14_per_cm2": {"Ac": 1.81, "La": 5.44}, "method": "Learned potentials made this structure. NEP89 quenched the two films, and PET-MAD relaxed them, and then, with every mass set to 25 u, melted the middle of the stack at 5000 K, held it at 3200 K for 4.5 ps, cooled it to 1400 K in 9 ps and then to 100 K, and relaxed it. r²SCAN at 500 eV (PAW, Γ point, dipole correction) then relaxed it for up to 12 steps, towards 0.12 eV/Å. Atoms tagged 0 stayed where the potentials put them, and those tagged 2 moved as one body. The undoped stacks' and crystalline oxides' values were calculated beforehand in the DFT code, with the same PAW files. A threshold shift is the vacuum step of a blank, which is the same stack with a layer of HfO₂, less this stack's.", "check_against_measurements": "This method missed its check: for six elements, differences between mean shifts were 0.32 V off, where 0.25 was allowed and predicting no change gives 0.44. That supports a large change's direction, and not its size. The other quantities are unchecked. No measured shift was compared for Ac.", "limits": "There is no silicon channel, gate metal or fixed charge, and the layer was put at the interface by hand. The potentials have no explicit long-range electrostatics. PET-MAD's energies favour large dipoles more than r²SCAN's do, so it probably exaggerates differences between layers. The slab's free faces can set its gap. The melt's height is fixed by an assumed volume for each oxide, which the added thickness mostly repeats.", "note": "This is one small glass. Its step scatters from glass to glass by 0.6 to 1.2 V, depending on the layer, so only the mean of many is a prediction. A state's shares are as the DFT code divides it among the atoms, and another division would give other shares.", "zero_of_the_shifts": "The blank only adds HfO₂ to HfO₂, which should shift nothing, yet its vacuum step lies 0.26 ± 0.05 V from that of the stack with no layer, for an unknown cause. So the zero of these shifts is unsure by about that much, and those from the blank were mostly more negative than the measured ones.", "threshold_shift_of_all_cells_V": {"mean": -0.598, "standard_error": 0.068, "cells": 128, "mean_from_the_stack_with_no_layer": -0.333}, "r2SCAN": {"vacuum_step_hafnia_less_silica_eV": -0.601, "slab_gap_eV": 3.809, "highest_filled_state_shares": {"Si": 0.01, "O": 0.95, "Hf": 0.02, "La": 0.02, "Ac": 0.0}, "lowest_empty_state_shares": {"Si": 0.0, "O": 0.43, "Hf": 0.54, "La": 0.01, "Ac": 0.02}, "threshold_shift_V": -1.004, "largest_force_left_eV_per_angstrom": 0.101, "dopants": {"Ac": {"effective_coordination_number": 6.1, "oxygen_bond_angstrom": 2.542, "share_of_its_oxygens_on_Si": 0.36, "share_of_its_oxygens_on_Hf": 0.86}, "La": {"effective_coordination_number": 5.38, "oxygen_bond_angstrom": 2.428, "share_of_its_oxygens_on_Si": 0.35, "share_of_its_oxygens_on_Hf": 0.69}}, "Si_O_Si_bridges": 42, "oxygens_on_one_Si": 12, "O_O_bonds": 0}, "structure_from_the_learned_potentials": {"cell_angstrom": [10.5, 10.5, 30.0], "elements": "Si Si O O Si O O Si O Si Si Si O O O O Si Si O O O O Si O O O O O Si O Si O O O O O Si O Si O Si O O O O O O O O O Si O Si Si Si Si O Si O O O O O Si Si O O O O O O Si O Hf O Hf O O O O O O O O O Hf O Hf Hf O O O O O O Hf Hf O Hf Hf O O O O O O Hf Hf O Hf Hf Hf O O Hf O Hf O O Hf O Hf O O Hf Hf O Hf O O O O O O Hf O O O O Hf O Hf O O La O O La O La O O O La O La O Ac O O O O Ac La", "tags": "01100001000110100010110101011010010101101011100000010111000111101101010122212111112121121221121211112112222111212221222222221211222111221122111111111111111111111111", "positions_angstrom": [[4.136, 7.156, 6.605], [7.195, 8.814, 12.928], [7.426, 2.831, 11.496], [8.192, 3.64, 8.924], [0.783, 10.255, 6.257], [3.46, 0.611, 9.29], [5.888, 6.121, 8.824], [4.353, 9.663, 12.846], [10.328, 5.417, 8.202], [1.398, 2.364, 6.751], [1.23, 7.497, 6.176], [4.201, 1.708, 14.314], [8.394, 9.757, 13.416], [1.045, 3.868, 6.327], [3.238, 2.505, 10.845], [9.166, 0.664, 9.122], [3.33, 0.616, 7.682], [4.938, 7.411, 9.221], [2.736, 2.397, 14.365], [4.761, 0.127, 7.143], [5.602, 8.219, 17.151], [6.561, 4.165, 13.684], [5.347, 4.935, 7.802], [9.451, 8.3, 15.729], [4.253, 4.158, 8.711], [3.296, 10.476, 11.814], [7.31, 9.97, 7.358], [1.392, 6.896, 10.117], [8.875, 6.732, 11.243], [4.71, 5.647, 6.486], [8.465, 3.626, 10.517], [0.608, 2.029, 8.132], [0.932, 1.259, 5.622], [1.125, 0.934, 10.543], [3.703, 7.352, 8.164], [2.809, 4.915, 10.66], [5.804, 9.42, 7.427], [5.232, 4.103, 11.27], [0.631, 5.695, 13.08], [8.168, 1.87, 6.977], [10.444, 1.589, 9.558], [9.794, 10.191, 6.854], [9.388, 1.794, 14.653], [10.475, 10.498, 17.076], [3.787, 8.246, 13.28], [0.265, 6.257, 5.733], [1.03, 7.616, 7.806], [5.348, 8.243, 6.359], [2.071, 10.156, 7.276], [5.714, 8.797, 8.93], [7.937, 3.423, 7.35], [9.872, 2.74, 10.579], [8.584, 0.428, 7.601], [2.789, 0.97, 10.662], [3.947, 3.873, 10.309], [2.655, 6.464, 11.0], [6.418, 3.913, 7.173], [10.377, 4.962, 6.64], [2.784, 7.264, 5.749], [4.086, 7.229, 10.637], [10.038, 6.696, 12.366], [8.477, 5.16, 11.014], [0.618, 6.043, 14.656], [0.256, 6.779, 8.971], [1.46, 10.115, 17.564], [7.675, 7.68, 11.789], [2.973, 2.084, 7.052], [9.426, 7.274, 9.785], [0.846, 8.879, 5.406], [2.087, 6.417, 12.551], [8.918, 4.305, 6.395], [6.126, 3.312, 12.4], [3.648, 0.529, 24.53], [10.268, 7.527, 23.066], [6.134, 2.278, 22.766], [8.173, 5.723, 20.56], [6.131, 5.776, 22.773], [7.487, 10.41, 16.122], [7.53, 6.259, 15.908], [3.961, 5.573, 18.474], [4.801, 7.616, 20.944], [2.378, 0.604, 20.643], [0.882, 9.275, 22.774], [8.794, 3.458, 17.22], [0.88, 5.778, 22.779], [7.449, 8.311, 16.187], [6.764, 9.985, 19.431], [2.355, 2.278, 24.158], [2.922, 7.208, 17.703], [8.896, 4.026, 24.535], [8.857, 2.282, 22.57], [2.223, 8.928, 16.695], [7.622, 7.627, 20.642], [3.61, 2.284, 22.574], [4.041, 8.929, 18.908], [10.267, 4.027, 23.063], [9.442, 3.155, 19.08], [0.836, 3.482, 18.492], [9.49, 10.292, 15.131], [3.303, 2.364, 20.536], [6.132, 9.276, 22.771], [1.322, 9.35, 19.038], [7.464, 3.605, 19.924], [3.608, 9.275, 22.577], [3.646, 4.027, 24.532], [8.854, 5.776, 22.578], [2.354, 5.776, 24.163], [2.895, 9.153, 20.485], [1.167, 6.324, 17.976], [6.169, 8.001, 19.252], [2.353, 9.276, 24.161], [6.894, 1.42, 20.072], [8.896, 0.53, 24.525], [8.895, 7.527, 24.536], [7.603, 9.275, 24.159], [9.33, 5.453, 18.951], [10.271, 0.527, 23.058], [6.455, 4.026, 24.584], [3.605, 5.776, 22.576], [7.604, 2.278, 24.155], [3.645, 7.526, 24.531], [5.02, 0.528, 23.06], [6.457, 0.529, 24.584], [1.205, 4.025, 24.59], [0.801, 5.614, 19.918], [7.602, 5.776, 24.161], [3.984, 2.8, 18.67], [3.966, 5.746, 20.501], [1.208, 0.528, 24.584], [1.205, 7.529, 24.594], [6.454, 7.528, 24.587], [5.02, 1.01, 20.849], [8.947, 1.264, 19.781], [8.017, 7.946, 18.112], [5.017, 4.027, 23.059], [8.857, 9.273, 22.576], [4.878, 3.933, 20.908], [10.213, 7.122, 20.852], [0.883, 2.279, 22.771], [5.017, 7.525, 23.06], [2.514, 0.858, 17.478], [5.72, 4.032, 18.606], [6.257, 5.85, 19.51], [10.025, 4.204, 20.913], [0.632, 1.959, 13.184], [6.589, 8.052, 14.24], [5.82, 4.295, 16.717], [4.968, 0.134, 17.355], [2.355, 7.091, 20.218], [7.362, 2.526, 15.762], [0.486, 4.157, 12.777], [3.264, 6.566, 15.914], [2.354, 4.355, 20.555], [9.613, 5.876, 16.58], [4.89, 1.939, 15.763], [2.504, 3.148, 17.006], [0.724, 10.24, 14.134], [9.329, 9.195, 19.615], [5.191, 2.125, 13.049], [6.376, 1.959, 18.271], [4.174, 0.069, 14.214], [5.883, 9.612, 12.287], [5.422, 5.959, 14.896], [1.824, 8.183, 14.476]]}, "structure_after_r2SCAN": {"cell_angstrom": [10.5, 10.5, 30.0], "elements": "Si Si O O Si O O Si O Si Si Si O O O O Si Si O O O O Si O O O O O Si O Si O O O O O Si O Si O Si O O O O O O O O O Si O Si Si Si Si O Si O O O O O Si Si O O O O O O Si O Hf O Hf O O O O O O O O O Hf O Hf Hf O O O O O O Hf Hf O Hf Hf O O O O O O Hf Hf O Hf Hf Hf O O Hf O Hf O O Hf O Hf O O Hf Hf O Hf O O O O O O Hf O O O O Hf O Hf O O La O O La O La O O O La O La O Ac O O O O Ac La", "tags": "01100001000110100010110101011010010101101011100000010111000111101101010122212111112121121221121211112112222111212221222222221211222111221122111111111111111111111111", "positions_angstrom": [[4.136, 7.156, 6.605], [7.345, 9.182, 12.727], [7.6, 2.97, 11.492], [8.192, 3.64, 8.924], [0.783, 10.255, 6.257], [3.46, 0.611, 9.29], [5.888, 6.121, 8.824], [4.518, 9.89, 12.809], [10.328, 5.417, 8.202], [1.398, 2.364, 6.751], [1.23, 7.497, 6.176], [4.392, 1.989, 14.178], [8.571, 10.134, 13.11], [1.045, 3.868, 6.327], [3.243, 2.553, 10.817], [9.166, 0.664, 9.122], [3.33, 0.616, 7.682], [4.938, 7.411, 9.221], [2.958, 2.735, 14.188], [4.761, 0.127, 7.143], [5.817, 8.68, 16.97], [6.651, 4.435, 13.531], [5.347, 4.935, 7.802], [9.651, 8.725, 15.477], [4.253, 4.158, 8.711], [3.33, 10.574, 11.826], [7.31, 9.97, 7.358], [1.421, 6.784, 10.066], [8.908, 6.926, 11.188], [4.71, 5.647, 6.486], [8.584, 3.769, 10.485], [0.608, 2.029, 8.132], [0.932, 1.259, 5.622], [1.139, 0.966, 10.525], [3.703, 7.352, 8.164], [2.937, 4.962, 10.828], [5.804, 9.42, 7.427], [5.381, 4.16, 11.102], [0.671, 6.012, 13.034], [8.168, 1.87, 6.977], [10.445, 1.606, 9.557], [9.794, 10.191, 6.854], [9.586, 2.201, 14.475], [10.717, 10.918, 16.833], [4.027, 8.453, 13.275], [0.265, 6.257, 5.733], [1.03, 7.616, 7.806], [5.348, 8.243, 6.359], [2.071, 10.156, 7.276], [5.714, 8.797, 8.93], [7.937, 3.423, 7.35], [9.981, 2.859, 10.506], [8.584, 0.428, 7.601], [2.801, 1.011, 10.651], [4.002, 3.906, 10.315], [2.699, 6.527, 10.992], [6.418, 3.913, 7.173], [10.377, 4.962, 6.64], [2.784, 7.264, 5.749], [4.112, 7.296, 10.633], [10.047, 6.976, 12.328], [8.579, 5.327, 10.928], [0.751, 6.352, 14.596], [0.256, 6.779, 8.971], [1.728, 10.642, 17.329], [7.714, 7.916, 11.664], [2.973, 2.084, 7.052], [9.472, 7.417, 9.719], [0.846, 8.879, 5.406], [2.126, 6.717, 12.501], [8.918, 4.305, 6.395], [6.274, 3.492, 12.3], [3.99, 1.15, 24.316], [10.61, 8.147, 22.852], [6.476, 2.898, 22.552], [8.425, 6.282, 20.386], [6.474, 6.397, 22.559], [7.696, 10.845, 15.873], [7.709, 6.71, 15.694], [4.269, 6.135, 18.291], [5.134, 8.201, 20.739], [2.689, 1.219, 20.446], [1.225, 9.896, 22.56], [9.002, 4.042, 17.067], [1.222, 6.398, 22.565], [7.633, 8.727, 15.988], [7.047, 10.539, 19.158], [2.697, 2.898, 23.944], [3.208, 7.741, 17.534], [9.239, 4.646, 24.321], [9.199, 2.903, 22.356], [2.494, 9.432, 16.492], [7.928, 8.188, 20.441], [3.952, 2.905, 22.36], [4.325, 9.501, 18.719], [10.61, 4.647, 22.849], [9.753, 3.731, 18.904], [1.117, 4.0, 18.218], [9.642, 10.696, 14.909], [3.588, 2.982, 20.34], [6.475, 9.896, 22.557], [1.633, 9.955, 18.844], [7.747, 4.138, 19.717], [3.951, 9.895, 22.363], [3.988, 4.647, 24.318], [9.197, 6.396, 22.364], [2.696, 6.396, 23.949], [3.189, 9.764, 20.284], [1.427, 6.908, 17.83], [6.461, 8.548, 19.052], [2.696, 9.896, 23.947], [7.196, 1.984, 19.812], [9.239, 1.15, 24.311], [9.237, 8.147, 24.322], [7.945, 9.896, 23.945], [9.621, 6.008, 18.823], [10.613, 1.148, 22.844], [6.797, 4.646, 24.37], [3.947, 6.396, 22.362], [7.947, 2.898, 23.941], [3.987, 8.146, 24.317], [5.363, 1.148, 22.846], [6.8, 1.149, 24.37], [1.547, 4.646, 24.376], [1.097, 6.252, 19.769], [7.945, 6.396, 23.947], [4.274, 3.355, 18.482], [4.279, 6.338, 20.301], [1.55, 1.148, 24.37], [1.547, 8.149, 24.38], [6.797, 8.148, 24.373], [5.356, 1.608, 20.651], [9.248, 1.837, 19.577], [8.284, 8.41, 17.89], [5.359, 4.647, 22.845], [9.199, 9.893, 22.362], [5.183, 4.534, 20.7], [10.56, 7.772, 20.677], [1.225, 2.899, 22.557], [5.36, 8.145, 22.846], [2.762, 1.391, 17.213], [5.99, 4.588, 18.39], [6.56, 6.405, 19.306], [10.36, 4.782, 20.723], [0.852, 2.312, 13.038], [6.748, 8.52, 14.081], [5.941, 4.776, 16.489], [5.249, 0.62, 17.164], [2.684, 7.689, 20.014], [7.59, 3.036, 15.595], [0.511, 4.499, 12.654], [3.416, 6.976, 15.768], [2.656, 4.956, 20.349], [9.786, 6.392, 16.499], [5.13, 2.355, 15.562], [2.83, 3.711, 16.758], [0.888, 10.606, 13.926], [9.618, 9.77, 19.367], [5.368, 2.28, 12.89], [6.651, 2.51, 18.015], [4.346, 0.343, 14.153], [5.985, 9.922, 12.098], [5.548, 6.429, 14.638], [1.946, 8.544, 14.369]]}, "run_times": ["melt and quench of 2 cells with the learned potential PET-MAD, 64 runs (164 atoms): 1,995 to 6,386 s each on 4 vCPUs (AMD EPYC, Intel Xeon).", "r²SCAN relaxation, 128 runs (164 atoms): 280 to 3,078 s each on 16 vCPUs (AMD EPYC, Intel Xeon).", "HSE06 single point, 4 runs (164 atoms): 790 to 1,304 s each on 16 vCPUs (AMD EPYC, Intel Xeon)."]}